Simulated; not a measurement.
{"material": "amorphous SiO₂/largely crystalline HfO₂ with an oxide layer of Ca, at 3.6×10¹⁴ cations/cm²", "family": "thinner and thicker dipole layers between amorphous silica and largely crystalline hafnia", "design": {"dopant": "Ca", "codopant": null, "share": 50, "cations": 4}, "added_cations_1e14_per_cm2": {"Ca": 3.63}, "method": "Learned potentials made this structure. NEP89 quenched the two films, and PET-MAD relaxed them, and then, with every mass set to 25 u, melted the middle of the stack at 5000 K, held it at 3200 K for 4.5 ps, cooled it to 1400 K in 9 ps and then to 100 K, and relaxed it. r²SCAN at 500 eV (PAW, Γ point, dipole correction) then relaxed it for up to 12 steps, towards 0.12 eV/Å. Atoms tagged 0 stayed where the potentials put them, and those tagged 2 moved as one body. The undoped stacks' and crystalline oxides' values were calculated beforehand in the DFT code, with the same PAW files. A threshold shift is the vacuum step of a blank, which is the same stack with a layer of HfO₂, less this stack's. The blank's layer has as many cations as this one. What HSE06 adds to the blank is taken from a blank with eight. No cell was tested for whether bonds still join the silica to the hafnia.", "check_against_measurements": "At this dose the method failed its check. With La, Al and Y, mean shifts from the blank were 0.165 V off, where predicting no shift gives 0.166, though the three came out in the measured order. From the stack with no layer, which wasn't the check's zero, they were 0.05 V off. The measured values were interpolated or scaled from other doses, and the other elements and quantities are unchecked at this one. No measured shift was compared for Ca.", "limits": "There is no silicon channel, gate metal or fixed charge, and the layer was put at the interface by hand. The potentials have no explicit long-range electrostatics. PET-MAD's energies favour large dipoles more than r²SCAN's do, so it probably exaggerates differences between layers. The slab's free faces can set its gap. The melt's height is fixed by an assumed volume for each oxide, which the added thickness mostly repeats.", "note": "This is one small glass. Its step scatters from glass to glass by 0.6 to 1.2 V, depending on the layer, so only the mean of many is a prediction. A state's shares are as the DFT code divides it among the atoms, and another division would give other shares.", "zero_of_the_shifts": "The blank only adds HfO₂ to HfO₂, which should shift nothing, yet its vacuum step lies 0.21 ± 0.05 V from that of the stack with no layer, for an unknown cause. So the zero of these shifts is unsure by about that much, and those from the blank were mostly more negative than the measured ones.", "threshold_shift_of_all_cells_V": {"mean": -0.455, "standard_error": 0.08, "cells": 128, "mean_from_the_stack_with_no_layer": -0.241}, "r2SCAN": {"vacuum_step_hafnia_less_silica_eV": -0.194, "slab_gap_eV": 3.804, "highest_filled_state_shares": {"Si": 0.03, "O": 0.94, "Hf": 0.02, "Ca": 0.01}, "lowest_empty_state_shares": {"Si": 0.27, "O": 0.69, "Hf": 0.01, "Ca": 0.03}, "threshold_shift_V": -1.351, "largest_force_left_eV_per_angstrom": 0.082, "dopants": {"Ca": {"effective_coordination_number": 4.65, "oxygen_bond_angstrom": 2.327, "share_of_its_oxygens_on_Si": 0.47, "share_of_its_oxygens_on_Hf": 0.67}}, "Si_O_Si_bridges": 44, "oxygens_on_one_Si": 8, "O_O_bonds": 0}, "structure_from_the_learned_potentials": {"cell_angstrom": [10.5, 10.5, 28.0], "elements": "Si O Si Si Si O O O O Si O O Si O O O O O Si O O Si O O Si Si O Si O Si O O O O Si O O Si O Si O O O Si Si O Si Si Si O Si O O O Si O O O O O O O O Si O O O O O Si O O O Hf Hf Hf Hf Hf Hf O Hf O Hf O O O O O Hf Hf O O O O Hf O O O Hf O O O O O Hf O O O O Hf Hf Hf Hf O O O O O O O O Hf O Hf O O O Hf O O O O Hf O O O O Hf O Hf O O Hf O O Ca Ca O O Ca Ca O", "tags": "11110110001110111110001100100110001001000111100100111100011001000011011112122121111121212221122221111212121121221211221111211221112211222222122211111111", "positions_angstrom": [[8.815, 8.732, 12.243], [0.819, 7.7, 15.419], [6.992, 7.837, 14.404], [2.616, 7.772, 9.598], [8.864, 7.868, 6.56], [9.894, 2.342, 12.024], [1.999, 6.928, 10.869], [5.533, 2.681, 6.897], [7.373, 4.471, 6.257], [2.384, 2.802, 9.113], [10.083, 7.972, 12.927], [9.12, 4.231, 10.469], [4.131, 3.589, 11.149], [10.433, 10.126, 8.788], [6.122, 8.678, 9.437], [8.739, 1.197, 9.997], [7.476, 6.093, 9.644], [3.367, 2.336, 10.346], [7.507, 7.749, 9.501], [9.747, 3.645, 5.608], [7.304, 3.575, 8.701], [9.928, 2.061, 5.988], [9.297, 10.32, 12.255], [1.807, 6.556, 13.369], [4.35, 5.27, 9.017], [6.373, 3.944, 7.408], [3.477, 9.181, 9.73], [0.784, 9.171, 7.776], [3.167, 4.187, 8.898], [1.926, 5.739, 11.995], [0.639, 4.719, 11.932], [6.188, 0.344, 5.878], [8.029, 0.079, 7.724], [1.421, 7.861, 8.462], [10.45, 3.547, 11.038], [2.064, 2.247, 7.649], [4.922, 0.519, 8.231], [6.888, 5.11, 15.218], [10.311, 8.581, 6.639], [8.949, 4.845, 6.39], [3.718, 6.763, 9.097], [3.428, 8.66, 16.792], [7.372, 8.604, 12.99], [8.336, 4.759, 9.19], [4.982, 9.912, 9.531], [1.906, 10.106, 7.093], [2.13, 1.106, 6.516], [8.739, 1.214, 11.616], [5.07, 1.144, 6.731], [5.334, 5.141, 7.749], [5.638, 1.186, 12.213], [4.966, 0.693, 13.558], [5.311, 0.29, 10.86], [8.355, 7.983, 15.235], [7.746, 10.481, 6.118], [3.649, 1.097, 5.933], [9.071, 6.394, 5.885], [5.062, 4.661, 10.347], [5.679, 8.334, 15.251], [9.815, 1.931, 7.617], [0.899, 1.515, 5.518], [5.031, 2.751, 12.165], [9.45, 4.824, 7.947], [9.256, 0.728, 8.556], [8.181, 7.773, 8.045], [7.981, 8.925, 5.678], [3.14, 4.594, 12.03], [7.257, 1.456, 12.166], [8.751, 1.072, 5.401], [0.999, 7.959, 13.847], [8.485, 8.302, 10.688], [0.94, 2.994, 9.881], [1.744, 2.447, 14.98], [7.046, 9.06, 22.17], [5.208, 7.495, 17.207], [8.796, 6.476, 21.071], [5.294, 1.224, 21.068], [3.556, 4.82, 18.442], [5.294, 6.474, 21.072], [5.883, 3.925, 14.891], [7.058, 4.748, 18.516], [6.874, 0.768, 16.937], [8.656, 2.076, 17.071], [5.266, 3.664, 18.797], [1.793, 10.355, 22.54], [8.698, 6.101, 18.793], [0.049, 5.067, 20.592], [1.791, 6.165, 18.963], [0.045, 9.063, 22.171], [1.794, 6.474, 21.076], [0.042, 10.317, 20.587], [1.871, 0.966, 18.902], [1.901, 3.636, 18.583], [3.543, 10.312, 20.584], [0.045, 3.81, 22.173], [7.046, 2.337, 20.781], [1.792, 2.661, 22.596], [5.31, 6.231, 18.931], [8.904, 7.013, 16.86], [6.554, 5.888, 16.715], [7.339, 8.26, 17.664], [8.796, 7.912, 22.598], [3.699, 0.85, 16.774], [5.294, 10.353, 22.541], [6.945, 10.007, 18.466], [0.046, 7.593, 20.78], [0.027, 3.075, 17.09], [8.768, 3.548, 18.778], [8.793, 10.353, 22.545], [3.495, 10.079, 18.395], [8.796, 1.225, 21.07], [3.545, 9.06, 22.169], [0.239, 10.088, 18.442], [1.795, 7.914, 22.599], [5.251, 0.962, 18.954], [6.672, 6.273, 14.066], [7.047, 10.31, 20.585], [3.544, 7.586, 20.783], [5.162, 8.959, 18.631], [10.172, 8.336, 17.69], [1.782, 9.357, 13.692], [5.325, 2.222, 17.352], [0.044, 2.345, 20.778], [1.908, 2.181, 17.013], [0.186, 5.795, 16.948], [7.046, 7.587, 20.782], [8.792, 5.103, 22.542], [1.712, 7.385, 17.262], [8.854, 0.576, 18.701], [9.136, 1.984, 15.194], [5.295, 2.661, 22.595], [3.541, 5.06, 20.589], [0.053, 4.583, 18.53], [7.044, 3.269, 17.072], [7.042, 5.061, 20.587], [3.544, 2.338, 20.781], [5.293, 5.102, 22.545], [3.543, 3.809, 22.172], [8.796, 2.661, 22.598], [1.792, 1.226, 21.067], [3.498, 6.209, 16.977], [5.295, 7.912, 22.595], [7.045, 3.809, 22.17], [1.795, 5.104, 22.552], [8.505, 5.088, 15.514], [0.287, 0.632, 14.461], [3.846, 9.734, 14.796], [0.627, 0.467, 16.713], [1.878, 8.879, 18.716], [10.328, 3.946, 14.965], [3.95, 3.098, 14.365], [3.692, 3.377, 16.788]]}, "structure_after_r2SCAN": {"cell_angstrom": [10.5, 10.5, 28.0], "elements": "Si O Si Si Si O O O O Si O O Si O O O O O Si O O Si O O Si Si O Si O Si O O O O Si O O Si O Si O O O Si Si O Si Si Si O Si O O O Si O O O O O O O O Si O O O O O Si O O O Hf Hf Hf Hf Hf Hf O Hf O Hf O O O O O Hf Hf O O O O Hf O O O Hf O O O O O Hf O O O O Hf Hf Hf Hf O O O O O O O O Hf O Hf O O O Hf O O O O Hf O O O O Hf O Hf O O Hf O O Ca Ca O O Ca Ca O", "tags": "11110110001110111110001100100110001001000111100100111100011001000011011112122121111121212221122221111212121121221211221111211221112211222222122211111111", "positions_angstrom": [[8.916, 8.656, 12.172], [0.838, 7.486, 15.312], [7.137, 7.612, 14.262], [2.609, 7.758, 9.6], [8.864, 7.868, 6.56], [9.928, 2.302, 12.015], [1.99, 6.861, 10.832], [5.533, 2.681, 6.897], [7.373, 4.471, 6.257], [2.384, 2.802, 9.113], [10.194, 7.874, 12.805], [9.125, 4.205, 10.465], [4.187, 3.518, 11.082], [10.433, 10.126, 8.788], [6.122, 8.646, 9.418], [8.759, 1.187, 10.003], [7.484, 6.084, 9.643], [3.4, 2.278, 10.276], [7.514, 7.736, 9.495], [9.747, 3.645, 5.608], [7.304, 3.575, 8.701], [9.928, 2.061, 5.988], [9.402, 10.246, 12.197], [1.932, 6.426, 13.32], [4.35, 5.27, 9.017], [6.373, 3.944, 7.408], [3.479, 9.166, 9.726], [0.784, 9.171, 7.776], [3.167, 4.187, 8.898], [1.973, 5.644, 11.937], [0.659, 4.668, 11.913], [6.188, 0.344, 5.878], [8.029, 0.079, 7.724], [1.421, 7.861, 8.462], [10.449, 3.512, 11.028], [2.064, 2.247, 7.649], [4.922, 0.519, 8.231], [7.046, 4.841, 14.913], [10.311, 8.581, 6.639], [8.949, 4.845, 6.39], [3.718, 6.763, 9.097], [3.54, 8.222, 16.569], [7.479, 8.502, 12.912], [8.34, 4.751, 9.197], [4.988, 9.885, 9.516], [1.906, 10.106, 7.093], [2.13, 1.106, 6.516], [8.795, 1.149, 11.629], [5.07, 1.144, 6.731], [5.334, 5.141, 7.749], [5.7, 1.113, 12.189], [5.001, 0.625, 13.522], [5.357, 0.233, 10.838], [8.498, 7.725, 15.091], [7.746, 10.481, 6.118], [3.649, 1.097, 5.933], [9.071, 6.394, 5.885], [5.096, 4.633, 10.312], [5.806, 8.038, 15.105], [9.815, 1.931, 7.617], [0.899, 1.515, 5.518], [5.105, 2.661, 12.053], [9.45, 4.824, 7.947], [9.256, 0.728, 8.556], [8.181, 7.773, 8.045], [7.981, 8.925, 5.678], [3.16, 4.491, 11.938], [7.316, 1.347, 12.179], [8.751, 1.072, 5.401], [1.084, 7.795, 13.768], [8.554, 8.295, 10.612], [0.945, 2.979, 9.87], [1.869, 2.114, 14.807], [7.183, 8.539, 21.94], [5.325, 7.052, 16.991], [8.933, 5.955, 20.841], [5.43, 0.703, 20.839], [3.694, 4.358, 18.219], [5.431, 5.953, 20.842], [6.039, 3.692, 14.534], [7.174, 4.282, 18.258], [7.011, 0.308, 16.721], [8.758, 1.634, 16.837], [5.409, 3.172, 18.591], [1.93, 9.834, 22.31], [8.852, 5.602, 18.532], [0.186, 4.546, 20.362], [1.919, 5.69, 18.731], [0.182, 8.542, 21.941], [1.931, 5.953, 20.846], [0.178, 9.796, 20.357], [2.001, 0.498, 18.673], [2.026, 3.186, 18.355], [3.68, 9.791, 20.355], [0.182, 3.29, 21.943], [7.183, 1.816, 20.551], [1.929, 2.14, 22.366], [5.441, 5.736, 18.682], [9.049, 6.615, 16.635], [6.699, 5.495, 16.455], [7.466, 7.784, 17.49], [8.933, 7.391, 22.368], [3.808, 0.413, 16.58], [5.431, 9.832, 22.312], [7.079, 9.536, 18.254], [0.183, 7.072, 20.551], [0.139, 2.654, 16.877], [8.86, 3.07, 18.511], [8.93, 9.832, 22.316], [3.62, 9.607, 18.187], [8.933, 0.704, 20.84], [3.682, 8.54, 21.939], [0.346, 9.648, 18.225], [1.931, 7.393, 22.369], [5.39, 0.461, 18.729], [6.854, 6.071, 13.817], [7.184, 9.79, 20.355], [3.681, 7.066, 20.554], [5.288, 8.483, 18.413], [10.276, 7.876, 17.583], [1.92, 9.148, 13.59], [5.458, 1.742, 17.159], [0.181, 1.824, 20.548], [2.021, 1.757, 16.83], [0.348, 5.367, 16.682], [7.182, 7.066, 20.552], [8.928, 4.582, 22.312], [1.844, 6.956, 17.07], [8.973, 0.125, 18.496], [9.233, 1.64, 14.959], [5.432, 2.14, 22.365], [3.678, 4.539, 20.359], [0.159, 4.152, 18.287], [7.13, 2.837, 16.772], [7.179, 4.54, 20.357], [3.681, 1.817, 20.552], [5.43, 4.581, 22.315], [3.68, 3.288, 21.942], [8.933, 2.141, 22.368], [1.929, 0.705, 20.837], [3.618, 5.759, 16.748], [5.432, 7.391, 22.366], [7.182, 3.288, 21.94], [1.931, 4.583, 22.322], [8.659, 4.806, 15.21], [0.436, 0.361, 14.266], [3.988, 9.461, 14.67], [0.694, 0.075, 16.504], [1.998, 8.428, 18.502], [10.457, 3.602, 14.796], [4.052, 2.848, 14.266], [3.851, 2.944, 16.586]]}, "run_times": ["melt and quench of 2 cells with the learned potential PET-MAD, 64 runs (152 atoms): 1,801 to 5,402 s each on 4 vCPUs (AMD EPYC, Intel Xeon).", "r²SCAN relaxation, 128 runs (152 atoms): 85 to 883 s each on 16 vCPUs (AMD EPYC, Intel Xeon).", "HSE06 single point, 4 runs (152 atoms): 352 to 643 s each on 16 vCPUs (AMD EPYC, Intel Xeon)."]}